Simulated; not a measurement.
{"formula": "Al2TeSeCl2", "space_group": "Cm", "property": "spin–orbit splittings at the band edges", "method": {"name": "r²SCAN with spin–orbit coupling", "program": "dft", "known_error": "In our tests on 11 semiconductors with no atom heavier than tellurium, r²SCAN's split-off energies were typically 5% under the measured ones (in Carrier and Wei, arXiv:cond-mat/0403409), while its gaps are usually too narrow, and its spin splittings have had only one test against measurement (Sakano et al., arXiv:1205.3005)."}, "notes": ["The bands, and so the gap, were made self-consistent with spin–orbit coupling, with no atom moved.", "Coordinates of k are in the reciprocal axes of the conventional cell.", "The remaining notes are on the crystal's structure and ground state.", "The gap in r²SCAN+rVV10 is typically 20 to 30% too narrow, by our tests.", "With spin–orbit coupling a gap in r²SCAN+rVV10 is usually too narrow, so it needn't be nearer the real one than the gap without."], "structure": {"cell": {"a": 14.483, "b": 3.92, "c": 6.773, "beta": 116.82}, "sites": [["Al", "2a", 0, 0, 0], ["Al", "2a", 0.3566, 0, 0.1197], ["Te", "2a", 0.5608, 0, 0.2866], ["Se", "2a", 0.8121, 0, 0.8742], ["Cl", "2a", 0.0516, 0, 0.7547], ["Cl", "2a", 0.2966, 0, 0.3509]], "relaxed_in": "r²SCAN+rVV10", "starting_structure": "a calculated one from the Open Quantum Materials Database"}, "values": {"r²SCAN_gap_without_the_coupling_eV": 2.94, "r²SCAN_gap_with_the_coupling_eV": 2.81, "valence_top_at": "near k = (0.03, 0.01, 0)", "conduction_bottom_at": "Γ", "valence_spin_splitting_meV": 20, "valence_spin_splitting_coefficient_α_eV_Å": 0.6, "conduction_spin_splitting_meV": 0, "conduction_spin_splitting_coefficient_α_eV_Å": 0.13}, "ground_state": {"method": "r²SCAN+rVV10", "program": "dft", "energy_above_hull_meV_per_atom": 34, "magnetic_order": "none"}, "notes_on_the_results": {"notes": ["Without the coupling, neither edge is a threefold level that lies clear of the other bands, so no split-off energy is given.", "Spins at the valence edge: the band's two branches lie 20 meV apart. The edge lies 0.023 Å⁻¹ from Γ, where time reversal makes them meet, and 5.1 meV higher than the band there. Near Γ they part by 2αk, with a linear coefficient α of 0.60 eV Å along [0 1 0], 0.11 roughly along [1 0 1], and next to nothing at right angles to both. The edge's offset is partly in a direction with less splitting, and parts the levels only as 0.017 Å⁻¹ would at the largest α. The spins keep mostly to one axis, roughly along [0 0 1]. Their component along it makes up 99% of their squared length, with each direction of k weighted by its splitting squared. Rashba's pattern makes up 50% of the spins' squared length, with the same weights.", "Spins at the conduction edge: the band's two branches lie within 1 meV of each other. Near Γ they part by 2αk, with a linear coefficient α of 0.13 eV Å along [0 1 0], under 0.05 along [2 0 1], and next to nothing at right angles to both. The spins mix Rashba's pattern with Dresselhaus's. Their component along any one axis makes up at most 90% of their squared length, with each direction of k weighted by its splitting squared. Rashba's pattern makes up 61% of the spins' squared length, with the same weights."]}, "run_times": {"this_property": ["r²SCAN single point, 2 runs (6 atoms): 14 s (60 k-points) and 15 s (240 k-points) on 4 vCPUs (Intel Xeon).", "r²SCAN single point with band energies, 2 runs (6 atoms, 60 k-points): 7 s (bands at 11 k-points) and 26 s (bands at 104 k-points) on 4 vCPUs (Intel Xeon).", "r²SCAN+SOC single point with band energies (6 atoms, 60 k-points, with a search for the band edges over many further k-points): 11 s on 16 vCPUs (AMD EPYC).", "Together these used 7.1 vCPU-minutes."]}}